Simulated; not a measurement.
{"material": "Al0.67Sc0.33N with Lu on 16.7% of the cation sites, stress-free", "wanted": "its permittivity, stiffness and piezoelectric constants", "series": ["Wurtzites with 8 Lu on cation sites, in a cell of 48 formula units, stress-free: the host changes", "Al0.67Sc0.33N with 8 X on cation sites, in a cell of 48 formula units, stress-free: the element X changes", "Al0.67Sc0.33N with n Lu on cation sites, in a cell of 48 formula units, stress-free: the number n changes"], "method": "Plane-wave PAW DFT in our DFT code, at 0 K, in a neutral periodic cell of 48 formula units, Al24Sc16Lu8N48, with a smooth cutoff centred at 570 eV (510 in HSE06). Structures were searched with the learned potential PET-MAD, and relaxed on the forces of r²SCAN+rVV10. The cations are in one fixed quasi-random arrangement. The cell's a and c are relaxed, and it keeps its hexagonal shape. Values in r²SCAN, PBEsol, LDA and HSE06 are each relaxed again in that functional, on its own lattice. Gaps are between the last filled and the first empty level on four k-points that include Γ, after a search for lower electronic states. Optical permittivities and Born charges are by perturbation theory, on k-points that our DFT code refines. The ions' harmonic response, the stiffness and the Berry phases are by finite differences on the k-point (¼, ¼, ¼), and in HSE06 on those four points.", "definitions": "Permittivities are relative and at fixed strain, stiffnesses are at fixed field, and piezoelectric constants are the proper ones. All are those of one domain, with no part from moving walls, hopping defects or a change of phase. Axis 3 is c, from a cation to the anion that it bonds along c, and the tensors are averaged about it. d33f = e33/C33 and e31f = e31 − e33·C13/C33 are a clamped film's, kt² = e33²/(e33² + ε₀·ε33·C33), and the sound speed is the longitudinal one at open circuit. The effective polar frequency is that at which one vibration with all the Born charges' strength would give the ions' part of the permittivity. The shifts are means along axis 3, for a field or a strain along it, and linearity is tested only there. Coordinations are Hoppe's effective ones.", "known_errors": ["Mean errors of r²SCAN+rVV10 against measurements at room temperature, with marks that were set beforehand: undoped wurtzites' stiffness, 5% on 15 values (mark 10%); undoped wurtzites' piezoelectric constants, 17% on 6 values (mark 20%); undoped wurtzites' static permittivity, 8% on 5 values (mark 15%); AlScN's stiffness, 5% on 14 values (mark 10%) and 8% on 6 changes with doping (mark 50%); AlScN's piezoelectric constants e, 10% on 11 values (mark 20%) and 22% on 2 changes with doping (mark 50%); AlScN's piezoelectric constants d, 13% on 7 values (mark 30%); d33 in wurtzite alloys other than AlScN, 57% on 4 values (mark 30%), which misses; their gain in d33, 37% on 6 changes with doping (mark 50%); AlN alloys' coupling, 36% on 7 values (mark 30%) and 65% on 2 changes with doping (mark 50%), which misses; AlN alloys' sound speed, 6% on 5 values (mark 7%) and 20% on 3 changes with doping (mark 50%); AlN alloys' static permittivity, 19% on 8 values (mark 20%); wurtzites' optical permittivity, 12% on 11 values (mark 10%) and 37% on 5 changes with doping (mark 50%), which misses.", "For AlN and its alloys alone, the sizes were off by these amounts: static permittivity −35 to +15% (9 values); constants e −13 to +24% (14 values); constants d −22 to +28% (9 values); coupling −4 to +94% (7 values); stiffness −16 to +14% (19 values); optical permittivity −6 to −3% (3 values).", "Most alloys' measured values are films' or resonators', and laboratories differ by up to about half, so that error may not all be the method's. Strained films, GaN's piezoelectric constants and hosts other than AlN, GaN and ZnO weren't checked against measurements.", "Against denser k-meshes, in three alloys, the semilocal permittivities, stiffnesses and e33 moved by 0.2% at most, and the shears' e by under 2%.", "In 8 polar cells VASP, along our DFT code's patterns of shifts, differed on average by 12.6% in the ions' part of ε33, 1.2% in e33 and 0.3% in C33.", "In 12 nitride alloys, the standard deviation between two or three quasi-random arrangements was 0 to 8% in e33, 1 to 12% in d33f and 0 to 5% in ε33."], "phases": {"wurtzite": {"static_permittivity_33": {"r²SCAN+rVV10": 15.43, "r²SCAN": 15.21, "PBEsol": 17.15, "LDA": 17.6, "HSE06": 15.18}, "static_permittivity_11": {"r²SCAN+rVV10": 10.1, "r²SCAN": 10.15, "PBEsol": 10.72, "LDA": 10.58, "HSE06": 9.88}, "optical_permittivity_33": {"r²SCAN+rVV10": 5.61, "r²SCAN": 5.57, "PBEsol": 6.23, "LDA": 6.23, "HSE06": 5.26}, "optical_permittivity_11": {"r²SCAN+rVV10": 5.35, "r²SCAN": 5.31, "PBEsol": 5.85, "LDA": 5.86, "HSE06": 5.02}, "e33_C_per_m2": {"r²SCAN+rVV10": 3.15, "r²SCAN": 2.99, "PBEsol": 3.48, "LDA": 3.78, "HSE06": 3.1}, "e31_C_per_m2": {"r²SCAN+rVV10": -0.85, "r²SCAN": -0.8, "PBEsol": -0.89, "LDA": -0.97, "HSE06": -0.82}, "e15_C_per_m2": {"r²SCAN+rVV10": -0.18, "r²SCAN": -0.18, "PBEsol": -0.17, "LDA": -0.16, "HSE06": -0.18}, "d33_pm_per_V": {"r²SCAN+rVV10": 53.4, "r²SCAN": 46.6, "PBEsol": 86.4, "LDA": 100.5, "HSE06": 51.4}, "d31_pm_per_V": {"r²SCAN+rVV10": -19.1, "r²SCAN": -16.7, "PBEsol": -30.0, "LDA": -34.4, "HSE06": -18.4}, "d15_pm_per_V": {"r²SCAN+rVV10": -1.8, "r²SCAN": -1.7, "PBEsol": -1.7, "LDA": -1.5, "HSE06": -1.7}, "d33f_pm_per_V": {"r²SCAN+rVV10": 20.18, "r²SCAN": 18.76, "PBEsol": 26.17, "LDA": 28.05, "HSE06": 19.87}, "e31f_C_per_m2": {"r²SCAN+rVV10": -3.59, "r²SCAN": -3.29, "PBEsol": -4.38, "LDA": -4.95, "HSE06": -3.48}, "thickness_coupling_kt2_percent": {"r²SCAN+rVV10": 31.8, "r²SCAN": 29.4, "PBEsol": 37.5, "LDA": 40.5, "HSE06": 31.4}, "C33_GPa": {"r²SCAN+rVV10": 156, "r²SCAN": 160, "PBEsol": 133, "LDA": 135, "HSE06": 156}, "C11_GPa": {"r²SCAN+rVV10": 270, "r²SCAN": 269, "PBEsol": 259, "LDA": 274, "HSE06": 270}, "C12_GPa": {"r²SCAN+rVV10": 155, "r²SCAN": 149, "PBEsol": 155, "LDA": 169, "HSE06": 150}, "C13_GPa": {"r²SCAN+rVV10": 136, "r²SCAN": 133, "PBEsol": 133, "LDA": 142, "HSE06": 134}, "C44_GPa": {"r²SCAN+rVV10": 104, "r²SCAN": 101, "PBEsol": 102, "LDA": 110, "HSE06": 104}, "sound_speed_along_c_km_per_s": {"r²SCAN+rVV10": 6.89, "r²SCAN": 6.87, "PBEsol": 6.62, "LDA": 6.74, "HSE06": 6.89}, "gap_eV": {"r²SCAN+rVV10": 3.23, "r²SCAN": 3.32, "PBEsol": 2.63, "LDA": 2.4, "HSE06": 4.11}, "lattice_constants_A": {"r²SCAN+rVV10": [3.39, 4.961], "r²SCAN": [3.389, 4.995], "PBEsol": [3.403, 4.897], "LDA": [3.386, 4.804], "HSE06": [3.393, 4.978]}, "what_explains_them_in_r²SCAN+rVV10": {"c_over_a": 1.464, "mean_u": 0.4101, "least_and_most_buckling_of_a_column_A": [0.25, 0.61], "volume_per_cation_site_A3": 24.68, "density_g_per_cm3": 4.82, "by_element": {"Al": {"coordination": 3.9, "bond_A": 1.917, "bader_charge_e": 2.49, "born_charge_11_33_e": [2.7, 2.75], "shift_against_N_pm_per_MV_per_cm": 0.32, "shift_against_N_pm_per_percent_of_strain": 1.34}, "Sc": {"coordination": 4.0, "bond_A": 2.097, "bader_charge_e": 1.88, "born_charge_11_33_e": [3.03, 3.32], "shift_against_N_pm_per_MV_per_cm": 0.54, "shift_against_N_pm_per_percent_of_strain": 2.26}, "Lu": {"coordination": 4.1, "bond_A": 2.176, "bader_charge_e": 1.93, "born_charge_11_33_e": [2.87, 3.24], "shift_against_N_pm_per_MV_per_cm": 0.52, "shift_against_N_pm_per_percent_of_strain": 2.31}, "N": {"coordination": 3.7, "bond_A": 1.99, "bader_charge_e": -2.19, "born_charge_11_33_e": [-2.84, -3.02]}}, "largest_shear_stress_that_the_held_shape_leaves_GPa": 0.6, "effective_polar_frequency_11_33_per_cm": [576, 425], "ions'_part_of_the_permittivity_33": {"linear": 9.81, "between fields of ±1 MV/cm": 9.8}, "with_the_ions_clamped": {"e33_C_per_m2": -0.43, "C33_GPa": 327}, "ions'_part_of_e33_C_per_m2": {"linear": 3.58, "between strains of ±0.5%": 3.58}}}}, "changes": {"from": "AlN with Sc on 33.3% of the cation sites, stress-free", "the wurtzite phase's static permittivity along c": {"r²SCAN+rVV10": 2.5, "r²SCAN": 2.32, "PBEsol": 3.24, "LDA": 3.84, "HSE06": 2.4, "methods_agree_on_the_sign": "yes"}, "the wurtzite phase's e33, in C/m²": {"r²SCAN+rVV10": 0.63, "r²SCAN": 0.58, "PBEsol": 0.79, "LDA": 0.93, "HSE06": 0.57, "methods_agree_on_the_sign": "yes"}, "the wurtzite phase's d33 with its plane clamped, in pm/V": {"r²SCAN+rVV10": 8.12, "r²SCAN": 7.44, "PBEsol": 11.65, "LDA": 12.76, "HSE06": 7.7, "methods_agree_on_the_sign": "yes"}, "the wurtzite phase's thickness coupling kt², in %": {"r²SCAN+rVV10": 10.8, "r²SCAN": 10.1, "PBEsol": 13.5, "LDA": 14.1, "HSE06": 10.0, "methods_agree_on_the_sign": "yes"}, "the wurtzite phase's C33, in GPa": {"r²SCAN+rVV10": -53, "r²SCAN": -53, "PBEsol": -52, "LDA": -52, "HSE06": -52, "methods_agree_on_the_sign": "yes"}}, "r²SCAN+rVV10_structure_of_the_wurtzite_phase": {"cell_A": [[10.169, 0.0, 0.0], [0.0, 11.742, 0.0], [0.0, 0.0, 9.922]], "fractional_positions": {"Al": "0.0009 0.0096 0.0058; 0.1656 0.2399 0.0132; 0.9912 0.1552 0.2510; 0.9947 0.0067 0.5048; 0.9972 0.1566 0.7571; 0.1593 0.9290 0.2560; 0.0021 0.5046 0.5107; 0.0002 0.6778 0.7644; 0.1588 0.9244 0.7549; 0.3437 0.1640 0.2601; 0.5069 0.4052 0.2659; 0.5146 0.2482 0.5032; 0.3410 0.4952 0.0191; 0.4970 0.7535 0.0073; 0.5033 0.9202 0.2544; 0.4960 0.7514 0.5030; 0.4939 0.9161 0.7569; 0.8391 0.2398 0.0042; 0.6677 0.1677 0.2504; 0.8317 0.2400 0.5038; 0.6739 0.1584 0.7585; 0.8345 0.9294 0.2535; 0.6667 0.4953 0.5062; 0.8423 0.9266 0.7602", "Sc": "0.1673 0.4094 0.2341; 0.9995 0.4929 0.9916; 0.1685 0.7619 0.9880; 0.1628 0.7587 0.5046; 0.3273 0.0006 0.0050; 0.4968 0.2495 0.9957; 0.3357 0.9937 0.4867; 0.3309 0.1594 0.7388; 0.4976 0.4093 0.7317; 0.3360 0.6775 0.2379; 0.3358 0.5046 0.4779; 0.3340 0.6696 0.7514; 0.6656 0.0013 0.9921; 0.8321 0.4025 0.2581; 0.8303 0.7655 0.9968; 0.6576 0.6674 0.2475", "Lu": "0.1595 0.2435 0.4811; 0.1724 0.4134 0.7537; 0.0005 0.6708 0.2364; 0.6674 0.0080 0.4997; 0.8392 0.4018 0.7314; 0.6633 0.4938 0.9946; 0.8337 0.7547 0.4965; 0.6639 0.6754 0.7443", "N": "0.9985 0.0013 0.1958; 0.1665 0.2272 0.2135; 0.9764 0.1576 0.4392; 0.1525 0.4249 0.4526; 0.0000 0.0014 0.6977; 0.1486 0.2363 0.6988; 0.0030 0.1675 0.9522; 0.1821 0.4056 0.9848; 0.9934 0.4912 0.1962; 0.1713 0.7758 0.1998; 0.0051 0.6564 0.4543; 0.1485 0.9311 0.4462; 0.0046 0.5221 0.7108; 0.1564 0.7619 0.7248; 0.9975 0.6696 0.9624; 0.1514 0.9337 0.9446; 0.3357 0.0032 0.2228; 0.5010 0.2472 0.2077; 0.3581 0.1697 0.4545; 0.5146 0.4067 0.4612; 0.3294 0.9861 0.7044; 0.5183 0.2327 0.6975; 0.3209 0.1690 0.9507; 0.4804 0.4167 0.9424; 0.3523 0.4925 0.2176; 0.5005 0.7688 0.1952; 0.3377 0.6811 0.4525; 0.5042 0.9018 0.4424; 0.3370 0.5055 0.6854; 0.4908 0.7672 0.6922; 0.3430 0.6572 0.9729; 0.4910 0.9056 0.9468; 0.6638 0.0057 0.2130; 0.8340 0.2303 0.1940; 0.6713 0.1867 0.4386; 0.8386 0.4131 0.4792; 0.6653 0.9947 0.7258; 0.8344 0.2165 0.6923; 0.6778 0.1722 0.9475; 0.8385 0.3939 0.9527; 0.6585 0.4872 0.2140; 0.8224 0.7703 0.2142; 0.6493 0.6562 0.4670; 0.8472 0.9299 0.4428; 0.6653 0.4970 0.7023; 0.8495 0.7673 0.7221; 0.6552 0.6776 0.9665; 0.8477 0.9357 0.9495"}}, "run_times": ["one phase's search with PET-MAD, and its r²SCAN+rVV10 relaxations in our DFT code, 2 runs (96 atoms): 133 to 250 s each on 8 vCPUs (AMD EPYC).", "r²SCAN+rVV10 relaxations and responses to fields and strains, for 1 phase, in our DFT code (96 atoms): 872 s on 16 vCPUs (AMD EPYC).", "the phases relaxed again in r²SCAN, in our DFT code, with steps from PET-MAD (96 atoms): 55 s on 8 vCPUs (AMD EPYC).", "r²SCAN relaxations and responses to fields and strains, for 1 phase, in our DFT code (96 atoms): 687 s on 16 vCPUs (AMD EPYC).", "the phases relaxed again in PBEsol, in our DFT code, with steps from PET-MAD (96 atoms): 45 s on 8 vCPUs (AMD EPYC).", "PBEsol relaxations and responses to fields and strains, for 1 phase, in our DFT code (96 atoms): 474 s on 16 vCPUs (AMD EPYC).", "the phases relaxed again in LDA, in our DFT code, with steps from PET-MAD (96 atoms): 70 s on 8 vCPUs (AMD EPYC).", "LDA relaxations and responses to fields and strains, for 1 phase, in our DFT code (96 atoms): 458 s on 16 vCPUs (AMD EPYC).", "HSE06 relaxations and responses to fields and strains, for 1 phase, in our DFT code (96 atoms): 183 s on one H200."]}